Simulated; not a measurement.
{"formula": "KSr(BH4)3", "space_group": "Pna2_1", "property": "electronic permittivity and Born charges", "method": {"name": "HSE06 perturbation theory, with the ions held, on the structure from r²SCAN", "program": "dft", "known_error": "In our tests of HSE06 on 19 crystals without moments, the electronic permittivity was typically 2% from the measured one, and at worst 35% too low."}, "notes": ["The indices and the reflectance, at normal incidence, hold well below the gap and above the vibrations, and the polarisability is by Clausius and Mossotti's relation. A single permittivity is a mean over directions, and the single index and the reflectance follow from the mean electronic permittivity. The principal indices are listed lowest first, and the birefringence is their spread.", "Tensors have x along a and y in the plane of a and b, and a Born tensor is that of the atom at its site's listed position, with a row for each direction of the field. An element's sites are numbered in the structure's order.", "The structure's stability wasn't tested in HSE06.", "The remaining notes are on the crystal's structure and ground state.", "The gap in r²SCAN is typically 20 to 30% too narrow, by our tests."], "caution": "The crystal's structure or ground state is in some doubt; see the notes after the results.", "structure": {"cell": {"a": 8.133, "b": 8.059, "c": 11.247}, "sites": [["K", "4a", 0.025, 0.0084, -0.0176], ["Sr", "4a", 0.0312, 0.4959, 0.2523], ["B", "4a", 0.0594, 0.3961, 0.5138], ["B", "4a", 0.1522, 0.8282, 0.7066], ["B", "4a", 0.2536, 0.7823, 0.3169], ["H", "4a", 0.0004, 0.7059, 0.0811], ["H", "4a", 0.0509, 0.5163, -0.0248], ["H", "4a", 0.0111, 0.8015, 0.6759], ["H", "4a", 0.2077, 0.7433, 0.2178], ["H", "4a", 0.1811, 0.7066, 0.395], ["H", "4a", 0.1525, 0.9516, 0.7691], ["H", "4a", 0.1329, 0.3231, 0.435], ["H", "4a", 0.1565, 0.483, 0.5687], ["H", "4a", 0.1005, 0.2495, 0.8249], ["H", "4a", 0.2312, 0.9313, 0.3293], ["H", "4a", 0.2627, 0.3525, 0.1186], ["H", "4a", 0.2904, 0.2116, 0.262]], "relaxed_in": "r²SCAN", "starting_structure": "a calculated one from the Materials Project"}, "values": {"electronic_permittivity": 2.44, "refractive_index": 1.56, "principal_refractive_indices": [1.559, 1.562, 1.565], "birefringence": 0.006, "reflectance_below_the_gap": 0.048, "electronic_polarisability_Å3_per_formula_unit": 14.3, "electronic_permittivity_tensor": [[2.44, 0, 0], [0, 2.45, 0], [0, 0, 2.43]], "born_charges_e": [{"site": "K", "mean": 1.19, "tensor": [[1.19, -0.06, -0.08], [-0.05, 1.2, -0.03], [-0.06, -0.04, 1.19]]}, {"site": "Sr", "mean": 2.33, "tensor": [[2.34, -0.01, 0.07], [-0.12, 2.34, 0.09], [0.11, -0.08, 2.31]]}, {"site": "B1", "mean": 0.15, "tensor": [[0.16, 0.03, 0.07], [-0.01, 0.17, -0.03], [0.12, -0.04, 0.11]]}, {"site": "B2", "mean": 0.14, "tensor": [[0.06, 0.01, -0.06], [-0.04, 0.2, -0.01], [-0.03, 0.03, 0.17]]}, {"site": "B3", "mean": 0.2, "tensor": [[0.22, -0.01, 0.06], [0.02, 0.22, 0.1], [-0.01, 0.05, 0.17]]}, {"site": "H1", "mean": -0.34, "tensor": [[-0.19, -0.12, -0.11], [-0.1, -0.37, -0.12], [-0.12, -0.17, -0.45]]}, {"site": "H2", "mean": -0.32, "tensor": [[-0.31, 0.13, 0.08], [0.16, -0.26, -0.09], [0.11, -0.1, -0.38]]}, {"site": "H3", "mean": -0.32, "tensor": [[-0.51, -0.13, -0.12], [-0.16, -0.27, 0], [-0.12, 0.02, -0.19]]}, {"site": "H4", "mean": -0.35, "tensor": [[-0.29, -0.14, -0.17], [-0.14, -0.31, -0.18], [-0.1, -0.12, -0.44]]}, {"site": "H5", "mean": -0.33, "tensor": [[-0.34, -0.17, 0.13], [-0.17, -0.34, 0.12], [0.09, 0.1, -0.32]]}, {"site": "H6", "mean": -0.33, "tensor": [[-0.24, -0.1, -0.03], [-0.05, -0.44, -0.22], [0, -0.2, -0.33]]}, {"site": "H7", "mean": -0.31, "tensor": [[-0.2, 0.07, 0.09], [0.08, -0.23, -0.09], [0.13, -0.13, -0.49]]}, {"site": "H8", "mean": -0.34, "tensor": [[-0.34, -0.15, -0.09], [-0.14, -0.27, -0.11], [-0.12, -0.14, -0.41]]}, {"site": "H9", "mean": -0.36, "tensor": [[-0.64, -0.01, 0.02], [0.06, -0.28, 0.02], [0, 0.02, -0.16]]}, {"site": "H10", "mean": -0.36, "tensor": [[-0.27, -0.05, 0.02], [0, -0.65, -0.06], [0.04, -0.06, -0.16]]}, {"site": "H11", "mean": -0.33, "tensor": [[-0.38, 0.1, -0.17], [0.1, -0.22, 0.07], [-0.13, 0.05, -0.38]]}, {"site": "H12", "mean": -0.33, "tensor": [[-0.25, 0.02, 0.06], [-0.02, -0.49, 0.17], [0.07, 0.15, -0.24]]}]}, "ground_state": {"method": "r²SCAN", "program": "dft", "energy_above_hull_meV_per_atom": 0, "magnetic_order": "none"}, "notes_on_the_results": {"notes": ["The remaining notes are on the crystal's structure and ground state.", "The crystal's relaxation moved far from the starting structure."]}, "run_times": {"this_property": ["HSE06 single point (68 atoms, 4 k-points): 16 s on 16 vCPUs (AMD EPYC).", "HSE06 DFPT permittivity and Born charges with their ground state (68 atoms, 4 k-points, further k-points of its own for the field's response): 1.8 min on 32 vCPUs (Intel Xeon).", "Together these used 62 vCPU-minutes."]}}